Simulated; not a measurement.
{"formula": "RbLiNbCl6", "space_group": "P-31c", "property": "band gap", "method": {"name": "HSE06, without phonons or spin–orbit coupling", "program": "dft", "known_error": "In our one test on a magnet of a 4d or 5d metal HSE06's gap was about 2 eV wider than the measured one, and in 44 magnetic insulators of 3d metals it missed by 0.7 eV on average."}, "notes": ["An atomic sphere holds only a third to three quarters of a 4d or 5d ion's spin.", "Coordinates of k are in the reciprocal axes of the conventional cell.", "The remaining notes are on the crystal's structure and ground state.", "r²SCAN+rVV10 can choose the wrong magnetic order, or give one to a crystal that really has none."], "caution": "The crystal's structure or ground state is in some doubt; see the notes after the results.", "values": {"band_gap_eV": 1.69, "gap_type": "direct", "valence_top_at": "M", "conduction_bottom_at": "M", "least_direct_gap_eV": 1.69, "sizes_of_the_largest_moments_within_atomic_spheres_μB": {"Nb": 0.65}}, "structure": {"cell": {"a": 6.471, "c": 14.218}, "sites": [["Rb", "2b", 0, 0, 0], ["Li", "2c", "1/3", "2/3", 0.25], ["Nb", "2d", "2/3", "1/3", 0.25], ["Cl", "12i", 0.0115, 0.3781, 0.6519]], "relaxed_in": "r²SCAN+rVV10", "starting_structure": "a calculated one from the Alexandria database"}, "ground_state": {"method": "r²SCAN+rVV10", "program": "dft", "energy_above_hull_meV_per_atom": 54, "band_gap_eV": 0.51, "magnetic_order": "ferromagnetic", "kind_of_order_is_decided_in_this_method": false}, "notes_on_the_results": {"notes": ["Both edges belong to the majority spin.", "The valence bands are as high at a point near k = (0.3, 0.3, 0.06), to within 0.01 eV.", "The remaining notes are on the crystal's structure and ground state.", "The magnetic order is undecided, since the lowest states are too close to rank with confidence."]}, "run_times": {"this_property": ["HSE06 single point with band energies (18 atoms, 32 k-points, bands at 1 k-point, spin-polarised): 58 s on 16 vCPUs (Intel Xeon)."]}}